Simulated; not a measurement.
{"formula": "In4As3Se", "space_group": "I-42m", "property": "orbital make-up of the electronic states", "method": {"name": "r²SCAN+rVV10, with Löwdin's projections of the states", "program": "our DFT code", "known_error": "In our tests on 61 crystals, our DFT code and VASP agreed within 0.05 eV on a centre and 1 point on a share nine times in ten, but another choice of orbitals often changes a share by 10 to 60% of itself, and typically moves a centre by 0.1 eV, or by 0.3 for an early metal's d and 0.7 for a metal's p."}, "notes": ["Our DFT code projects the states on free atoms' orbitals, made orthogonal by Löwdin's method, and our own script averages over energy, so counts and shares are approximate.", "A shell's centre is the mean energy of the middle 80% of its filled states, over all its element's atoms, and its marks are the means around their 10% and 90% points. Its count includes its share of the bonds, so a formally empty shell has one too.", "Energies are from the Fermi level, and states are counted down to −17 eV. A shell may have gaps between its marks, so its centre is a mean and needn't be a level. Weight in a distant band can pull a mark far out, and the centre too.", "Densities of states are of both spins, and are converged to about 5%, except beside narrow peaks and in dips. Those at the Fermi level are averaged over about 0.1 eV, so beside a steep edge they take in its tail.", "The rest of the states lies in shells that aren't named, such as most elements' outer s, or in no orbital, as between the atoms.", "These states are calculated without spin–orbit coupling, which would split In 5p and Se 4p."], "values": {"filled_shells": {"In 5s": {"electrons_per_atom": 1.1, "centre_eV": -6.91, "lower_mark_eV": -11.7, "upper_mark_eV": -2.8}, "In 5p": {"electrons_per_atom": 1.6, "centre_eV": null, "lower_mark_eV": null, "upper_mark_eV": -2.5}, "As 4s": {"electrons_per_atom": 1.5, "centre_eV": -12.01, "lower_mark_eV": -13.5, "upper_mark_eV": -7.9}, "As 4p": {"electrons_per_atom": 3.7, "centre_eV": -4.08, "lower_mark_eV": -7.1, "upper_mark_eV": -2.5}, "Se 4p": {"electrons_per_atom": 4.4, "centre_eV": -4.79, "lower_mark_eV": -7.1, "upper_mark_eV": -3.1}}, "states_at_the_fermi_level_per_eV_per_atom": 0.27, "mean_states_per_eV_per_atom_in_ranges_from_the_fermi_level": {"−1.5 to 0 eV": 0.083, "−0.3 to 0 eV": 0.24, "0 to 0.3 eV": 0.32, "0 to 1.5 eV": 0.61}, "shares_at_the_fermi_level_percent": {"In 5s": 31, "In 5p": 28, "As 4p": 19, "As 4s": 10, "Se 4p": 6, "the rest": 7}, "states_at_the_fermi_level_per_eV_per_atom_of_its_element": {"In 5s": 0.17, "In 5p": 0.15, "As 4s": 0.07, "As 4p": 0.13, "Se 4p": 0.12}}, "structure": {"cell": {"a": 6.181, "c": 12.36}, "sites": [["In", "8i", 0.2431, 0.2431, 0.1281], ["As", "2a", 0, 0, 0], ["As", "4d", 0, 0.5, 0.25], ["Se", "2b", 0, 0, 0.5]], "relaxed_in": "r²SCAN+rVV10", "starting_structure": "a calculated one from the Materials Project"}, "ground_state": {"method": "r²SCAN+rVV10", "program": "our DFT code", "energy_above_hull_meV_per_atom": 104, "magnetic_order": "none"}, "notes_on_the_results": {"notes": ["Part of In 5p lies far down, among the s bands, which pull its lower mark down to −12.8 eV, and can pull its centre too, which comes out at −5.62 eV, so neither is given as a value.", "Within 1.5 eV of the Fermi level the density of states, per eV and atom and averaged over about 0.1 eV, is highest (0.92) at +0.90 eV. Unaveraged, it is under 0.002, as in a gap or a very light band, from about −1.99 to −1.44 eV."]}, "run_times": {"this_property": ["Our DFT code, r²SCAN+rVV10 single point with density of states (8 atoms, 7×7×7 k-mesh, 12×12×12 k-mesh for the density of states): 29 s on 16 vCPUs (AMD EPYC)."]}}